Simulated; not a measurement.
{"formula": "Rb2Ta3S6", "space_group": "Cmc2_1", "property": "band gap", "method": {"name": "HSE06, without phonons or spin–orbit coupling, but for the values that name the coupling", "program": "dft", "known_error": "In our tests HSE06 closed several narrow gaps, of up to 0.3 eV, and an optical one of 0.75 eV. A zero can also be false where the real crystal has a lower symmetry."}, "notes": ["The calculation keeps the crystal's symmetry, so it could miss a gap that needs orbitals or charges to order, or atoms to pair."], "values": {"band_gap_eV": 0.0, "band_gap_with_spin_orbit_eV": 0.0}, "structure": {"cell": {"a": 3.428, "b": 17.485, "c": 16.424}, "sites": [["Rb", "4a", 0, 0.0474, 0], ["Rb", "4a", 0, 0.2896, 0.0038], ["Ta", "4a", 0, 0.0561, 0.2505], ["Ta", "4a", 0, 0.2774, 0.7508], ["Ta", "4a", 0, 0.3894, 0.2545], ["S", "4a", 0, 0.1639, 0.6611], ["S", "4a", 0, 0.1675, 0.1565], ["S", "4a", 0, 0.167, 0.3432], ["S", "4a", 0, 0.1673, 0.8474], ["S", "4a", 0, 0.4969, 0.8447], ["S", "4a", 0, 0.4991, 0.1588]], "relaxed_in": "r²SCAN", "starting_structure": "a guess, made by putting other elements into another crystal's structure, and relaxing or resizing it with learned potentials"}, "ground_state": {"method": "r²SCAN", "program": "dft", "energy_above_hull_meV_per_atom": 0, "band_gap_eV": 0.0, "band_gap_with_spin_orbit_eV": 0.0, "magnetic_order": "none"}, "notes_on_the_results": {"notes": ["When HSE06 is made self-consistent with spin–orbit coupling, there is still no gap.", "The remaining notes are on the crystal's structure and ground state.", "The crystal's relaxation began in space group Cc with 22 atoms in the primitive cell, and ended within 0.03 Å of the higher symmetry of space group Cmc2_1.", "The ground state's Fermi level lies about 0.7 eV below a gap of about 1.0 eV, with 2 holes between them for every 22 atoms."]}, "run_times": {"this_property": ["HSE06 single point with band energies (22 atoms, 45 k-points, bands at 11 k-points): 1.8 min on 32 vCPUs (Intel Xeon).", "HSE06 single point (22 atoms, 45 k-points): 57 s on 32 vCPUs (Intel Xeon).", "r²SCAN+SOC single point with band energies (22 atoms, 80 k-points, with a search for the band edges over many further k-points): 1.8 min on 16 vCPUs (Intel Xeon).", "HSE06+SOC single point with band energies (22 atoms, 45 k-points, bands at 2 k-points): 18 min on 8 vCPUs (AMD EPYC).", "Together these used 4.3 vCPU-hours."]}}